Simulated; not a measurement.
{"formula": "MgNbIr2", "space_group": "P4/mmm", "property": "Mössbauer parameters", "of": {"nucleus": "193Ir"}, "method": {"name": "r²SCAN", "program": "dft", "known_error": "These runs use's own PAW data, which differ from the ground state's."}, "notes": ["Spin–orbit coupling is left out, which can move the gradients at and beside Ir. In our tests it moved some heavy elements' by next to nothing, and Bi's in Bi₂Se₃ by over half."], "structure": {"cell": {"a": 3.002, "c": 6.902}, "sites": [["Mg", "1a", 0, 0, 0], ["Nb", "1b", 0, 0, 0.5], ["Ir", "2h", 0.5, 0.5, 0.2526]], "relaxed_in": "r²SCAN", "starting_structure": "a calculated one from the Alexandria database"}, "values": {"sites": {"Ir": {"isomer_shift_mm_per_s": 0.81, "quadrupole_splitting_mm_per_s": 1.87, "Vzz_1e21_V_per_m2": 12.1, "asymmetry": 0, "Vzz_axis": "along c"}}}, "ground_state": {"method": "r²SCAN", "program": "dft", "energy_above_hull_meV_per_atom": 38, "magnetic_order": "none"}, "notes_on_the_results": {"notes": ["The parameters are for atoms at rest. Velocities are for the γ ray of 73 keV. The splitting has the sign of eQVzz, for the ground level's tabulated quadrupole moment Q of +751 mb (Stone, IAEA, INDC(NDS)-0833, 2021).", "By Löwdin's projections in the DFT code, Ir's d orbitals hold 8.17 electrons, and dxy + dx²−y² − (dxz + dyz)/2 − dz² is −0.10, with z along the axis of Vzz. These counts move charge from anions to cations, so they compare only between sites with like neighbours, and to about 0.03 electron. A positive imbalance makes Vzz more positive, but uneven p orbitals, which aren't counted, often outweigh it.", "The isomer shift is against Ir metal, from the density at the nucleus by a straight line that is fitted to the measured shifts of 7 sites. So few sites make the known error itself unsure, and five of them are complex ions, which we calculated in salts of our own choice."]}, "run_times": {"this_property": ["r²SCAN single point with electric field gradients (4 atoms, 15,884 k-points): 57 s on 4 vCPUs (Intel Xeon).", "r²SCAN single point with electric field gradients on a coarser k-mesh as a check (4 atoms, 6,272 k-points): 60 s on 4 vCPUs (Intel Xeon).", "r²SCAN single point (4 atoms, 3,388 k-points): 18 s on 4 vCPUs (AMD EPYC).", "Together these used 9.0 vCPU-minutes."]}}